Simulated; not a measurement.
{"formula": "Pd8AuZn2", "space_group": "C2/m", "property": "Mössbauer parameters", "of": {"nucleus": "197Au"}, "method": {"name": "r²SCAN", "program": "dft", "known_error": "Those of linear gold(I) were 11 to 38% too small, and those of square-planar gold(III) up to 1.9 mm/s off, most of all where the measured one is near zero."}, "notes": ["Spin–orbit coupling is left out, which can move the gradients at and beside Au. In our tests it moved some heavy elements' by next to nothing, and Bi's in Bi₂Se₃ by over half."], "values": {"sites": {"Au": {"isomer_shift_mm_per_s": null, "quadrupole_splitting_mm_per_s": 0.29, "Vzz_1e21_V_per_m2": 2.61, "asymmetry": 0.52, "Vzz_axis": "along b"}}}, "structure": {"cell": {"a": 13.821, "b": 3.958, "c": 6.288, "beta": 108.24}, "sites": [["Pd", "4i", 0.1, 0, 0.4655], ["Pd", "4i", 0.1822, 0, 0.9177], ["Pd", "4i", 0.3536, 0, 0.7939], ["Pd", "4i", 0.4531, 0, 0.2737], ["Au", "2a", 0, 0, 0], ["Zn", "4i", 0.2756, 0, 0.3527]], "relaxed_in": "r²SCAN", "starting_structure": "a calculated one from the Alexandria database"}, "ground_state": {"method": "r²SCAN", "program": "dft", "energy_above_hull_meV_per_atom": 4, "magnetic_order": "none"}, "notes_on_the_results": {"notes": ["The parameters are for atoms at rest. Velocities are for the γ ray of 77.3 keV. The splitting has the sign of eQVzz, for the ground level's tabulated quadrupole moment Q of +547 mb (Stone, IAEA, INDC(NDS)-0833, 2021).", "At Au the isomer shift comes out as +1.28 mm/s.", "At Au, a coarser mesh of k-points changes the quadrupole splitting by 0.01 mm/s.", "By Löwdin's projections in the DFT code, Au's d orbitals hold 9.72 electrons, and dxy + dx²−y² − (dxz + dyz)/2 − dz² is −0.01, with z along the axis of Vzz. These counts move charge from anions to cations, so they compare only between sites with like neighbours, and to about 0.03 electron. A positive imbalance makes Vzz more positive, but uneven p orbitals, which aren't counted, often outweigh it.", "The isomer shift is against a source in Pt, from the density at the nucleus by a straight line that is fitted to the measured shifts of 12 sites. It misses those by nearly a fifth of their range, so the shift isn't given as a value."]}, "run_times": {"this_property": ["r²SCAN single point with electric field gradients (11 atoms, 1,250 k-points): 21 s on 16 vCPUs (Intel Xeon).", "r²SCAN single point with electric field gradients on a coarser k-mesh as a check (11 atoms, 600 k-points): 89 s on 4 vCPUs (Intel Xeon).", "r²SCAN single point (11 atoms, 600 k-points): 26 s on 16 vCPUs (AMD EPYC).", "Together these used 18 vCPU-minutes."]}}